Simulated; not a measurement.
{"formula": "Tl3DyBi2S6", "space_group": "C2/m", "property": "effective masses", "method": {"name": "r²SCAN+rVV10 without spin–orbit coupling or phonons, as the bare bands' conductivity masses, averaged over each edge's carriers at 300 K", "program": "Our DFT code and BoltzTraP2 26.3.1", "known_error": "Without spin–orbit coupling, masses in compounds of Tl, Pb, Bi, Po or At can be far off, and in our tests on two lead chalcogenides were about four times the measured ones or more."}, "notes": ["A carrier's mass is the harmonic mean over directions.", "The distance to the next band is the least at one k-point, among the states within 0.1 eV of the edge.", "Spin–orbit coupling on its heavy atoms can change the masses markedly.", "Real 4f levels, which are left out, can lie within the gap, and then take the place of a band edge.", "Coordinates of k are in the reciprocal axes of the conventional cell.", "The remaining notes are on the crystal's structure and ground state.", "Dy is calculated as trivalent, with its 4f electrons held in the core, so their moment and levels are left out. Its PAW file is pslibrary's, regenerated with an added f projector that was set by agreement with VASP.", "Without spin–orbit coupling, the gap in r²SCAN+rVV10 of a compound of Pb, Bi or Po can be far wider than the real one, as it is in PbTe and Bi₂Te₃.", "With spin–orbit coupling a gap in r²SCAN+rVV10 is usually too narrow, so it needn't be nearer the real one than the gap without.", "The ground state's values with spin–orbit coupling are our DFT code's without it, plus the changes that VASP finds in r²SCAN, since our DFT code can't add it with our PAW files that hold 4f electrons in the core."], "caution": "The crystal's structure or ground state is in some doubt; see the notes after the results.", "values": {"electron_mass_mₑ": 0.28, "electron_masses_by_direction_mₑ": {"at 7° from [10−1]": 0.21, "along b": 0.35, "at 13° from [101]": 0.36}, "electron_density_of_states_mass_mₑ": 0.39, "effective_density_of_conduction_states_at_300_K_per_cm3": 6.1e+18, "conduction_bottom_at": "zone-boundary point k = (0, 1, 0)", "distance_to_the_next_conduction_band_eV": 0.95, "hole_mass_mₑ": 0.83, "hole_masses_by_direction_mₑ": {"at 7° from c": 0.61, "at 7° from the normal to the bc plane": 0.97, "along b": 1.1}, "hole_density_of_states_mass_mₑ": 0.88, "effective_density_of_valence_states_at_300_K_per_cm3": 2.1e+19, "valence_top_at": "zone-boundary point k = (0, 0, 0.5)", "distance_to_the_next_valence_band_eV": 0.65}, "structure": {"cell": {"a": 7.039, "b": 12.195, "c": 7.747, "beta": 107.61}, "sites": [["Tl", "2a", 0, 0, 0], ["Tl", "4g", 0, 0.3326, 0], ["Dy", "2d", 0, 0.5, 0.5], ["Bi", "4h", 0, 0.1665, 0.5], ["S", "4i", 0.2441, 0, 0.7077], ["S", "8j", 0.2312, 0.3374, 0.7069]], "relaxed_in": "r²SCAN+rVV10", "starting_structure": "a calculated one from the Alexandria database"}, "ground_state": {"method": "r²SCAN+rVV10", "program": "our DFT code", "energy_above_hull_meV_per_atom": 0, "magnetic_order_without_4f_moments": "none"}, "notes_on_the_results": {"notes": ["The remaining notes are on the crystal's structure and ground state.", "The ground state's band edges weren't searched for again with spin–orbit coupling, so its gap with that may be too wide."]}, "run_times": {"this_property": ["Our DFT code, r²SCAN+rVV10 single point with band energies, 6 runs (12 atoms, 30 k-points): from 8 s (bands at 153 k-points) to 21 s (bands at 320 k-points) on 16 vCPUs, summing to 86 s.", "BoltzTraP2, band interpolation and Boltzmann transport (12 atoms, 2 bands, 719 irreducible k-points): 23 s on 4 vCPUs (Intel Xeon).", "Together these used 24 vCPU-minutes."]}}